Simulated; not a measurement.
{"formula": "Sb4O5F2", "space_group": "P2_1/c", "property": "lattice thermal conductivity", "of": {"temperature_K": 300}, "method": {"name": "harmonic phonons by finite displacements in r²SCAN+rVV10", "program": "Our DFT code for the forces and phonopy 4.13 for the interpolation, with our own scripts for the force constants and sums", "known_error": "In our tests of r²SCAN, 11 of 136 crystals with a measured structure had an imaginary mode, and in 7 crystals whose lowest mode was at 20i to 73i cm⁻¹, VASP's lay within 9 cm⁻¹ of it."}, "notes": ["Wavevectors q are in the reciprocal axes of the conventional cell.", "The values leave out spin–orbit coupling.", "The remaining notes are on the crystal's structure and ground state.", "The gap in r²SCAN+rVV10 is typically 20 to 30% too narrow, by our tests."], "caution": "Some of these results are doubtful; see the notes after them.", "structure": {"cell": {"a": 5.739, "b": 5.067, "c": 13.383, "beta": 95.21}, "sites": [["Sb", "4e", 0.1976, 0.2244, 0.5555], ["Sb", "4e", 0.2431, 0.5843, 0.7981], ["O", "2a", 0, 0, 0], ["O", "4e", 0.0706, 0.0157, 0.4164], ["O", "4e", 0.0987, 0.1795, 0.2051], ["F", "4e", 0.457, 0.212, 0.3616]], "relaxed_in": "r²SCAN+rVV10", "starting_structure": "a calculated one from the Materials Project"}, "values": {"conductivity_W_per_m_K": null}, "ground_state": {"method": "r²SCAN+rVV10", "program": "our DFT code", "energy_above_hull_meV_per_atom": 45, "magnetic_order": "none"}, "notes_on_the_results": {"notes": ["No conductivity was calculated, since the Boltzmann equation needs every phonon to be real.", "There are imaginary modes at 8 of the 8 wavevectors that were calculated. The lowest calculated mode is 96i cm⁻¹ at q = (1/2, 0, 0). It has 82% of its kinetic energy on O and 13% on Sb. O moves furthest. So the crystal would distort at 0 K, unless zero-point motion prevents it. Heat can make such a structure stable, which harmonic phonons can't show.", "The remaining notes are on the crystal's structure and ground state.", "Another structure of this formula, one from the Materials Project in space group Pnma, whose strongest bonds, judged by their lengths, form chains, lies 16 meV per atom below the crystal."]}, "run_times": {"this_property": ["Our DFT code, r²SCAN+rVV10 single point, 159 runs: from 8 s (22 atoms, 64 k-points) to 1.7 min (44 atoms, 32 k-points) on 16 vCPUs, summing to 71 min.", "Our DFT code, r²SCAN DFPT permittivity and Born charges with their ground state (22 atoms, 24 k-points, further k-points of its own for the field's response): 27 s on 16 vCPUs (Intel Xeon).", "phonopy, phonon spectrum and thermal properties from given force constants (22 atoms): 16 s on 4 vCPUs (Intel Xeon).", "phonopy, phonon density of states from given force constants (22 atoms): 5 s on 4 vCPUs (Intel Xeon).", "Together these used 19 vCPU-hours."]}}